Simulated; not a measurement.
{"formula": "GaSnO2F", "space_group": "P4mm", "property": "band gap under pressure", "method": {"name": "r²SCAN, from cells of slightly less and more volume with the shape and atoms relaxed, at 0 K", "program": "our DFT code", "known_error": "In our tests of r²SCAN on nine mostly stiff crystals without moments, the gap's dE/d ln V was on average 1.0 eV from the measured one and its dE/dP 7 meV per GPa, though a soft crystal's error per GPa can be many times that."}, "notes": ["The slopes leave out spin–orbit coupling, which can change them.", "The remaining notes are on the crystal's structure and ground state.", "The gap in r²SCAN is typically 20 to 30% too narrow, by our tests."], "caution": "Some of these results are doubtful; see the notes after them.", "structure": {"cell": {"a": 3.747, "c": 4.894}, "sites": [["Ga", "1a", 0, 0, 0], ["Sn", "1b", 0.5, 0.5, 0.3842], ["O", "2c", 0.5, 0, 0.1211], ["F", "1a", 0, 0, 0.6279]], "relaxed_in": "r²SCAN", "starting_structure": "a calculated one from the Open Quantum Materials Database"}, "values": {"gap_slope_with_pressure_meV_per_GPa": null, "gap_slope_with_log_volume_eV": null, "least_direct_gap_slope_with_log_volume_eV": -1.0, "hydrostatic_bulk_modulus_GPa": null}, "ground_state": {"method": "r²SCAN", "program": "our DFT code", "energy_above_hull_meV_per_atom": 85, "band_gap_eV": 2.57, "band_gap_with_spin_orbit_eV": 2.57, "magnetic_order": "none"}, "repeats": [{"of": "a calculation under pressure", "report": ["Where the record gives no value, any figure that this repeat has for it isn't a value either.", "This is VASP's calculation of the response to pressure, in r²SCAN, after the crystal was relaxed again.", "Under pressure: with 2% less and more volume (steps of 0.02 in ln V), and the shape and atoms relaxed, the pressure changes by +0.90 and −0.62 GPa, which is a bulk modulus of 37.9 GPa. Since layers, chains and molecules are too easily squeezed without dispersion forces, that modulus can't be trusted, and nor can a slope per GPa, so neither counts as a result.", "The r²SCAN gap changes by −43 meV when squeezed and by +56 meV when stretched. Those make no single slope. The squeezed side alone gives a dE/d ln V of 2.17 eV and the stretched side 2.79, and neither counts as a result.", "The least direct gap changes by +24 meV when squeezed and by −20 meV when stretched, so its dE/d ln V is −1.11 eV and its dE/dP is 29.4 meV per GPa.", "To allow for noise, this repeat takes a kink 1.5 times as large as a first run would. It may leave a strained cell's shape less fully relaxed, and doesn't refine its search for the band edges."], "run_times": {"this_calculation": ["The learned potential PET-OMat, finite-difference Hessian to precondition DFT's relaxation, 4 runs (5 atoms): 9 to 10 s each on 4 vCPUs (Intel Xeon), summing to 37 s."]}}], "notes_on_the_results": {"notes": ["With 2% less and more volume (steps of 0.02 in ln V), and the shape and atoms relaxed, the pressure changes by +0.84 and −0.65 GPa, which is a bulk modulus of 37.2 GPa. Each 1% of volume changes a by 0.02% and c by 0.95%. Since layers, chains and molecules are too easily squeezed without dispersion forces, that modulus can't be trusted, and nor can a slope per GPa, so neither counts as a result.", "The r²SCAN gap changes by −45 meV when squeezed and by +34 meV when stretched. Those make no single slope, as the bottom of the conduction bands moves to another k-point when stretched. The squeezed side alone gives a dE/d ln V of 2.27 eV and the stretched side 1.72, and neither counts as a result.", "The least direct gap changes by +22 meV when squeezed and by −18 meV when stretched, so its dE/d ln V is −1.00 eV and its dE/dP is 27.0 meV per GPa."]}, "run_times": {"this_property": ["Our DFT code, r²SCAN relaxation in a fixed cell, 5 runs (5 atoms, 500 k-points): from 5 s (1 step) to 14 s (5 steps) on 4 vCPUs (AMD EPYC), summing to 45 s.", "Our DFT code, r²SCAN single point with band energies, 3 runs (5 atoms, 150 k-points, bands at 39 k-points): 4 to 5 s each on 4 vCPUs (AMD EPYC), summing to 13 s.", "Together these used 3.9 vCPU-minutes."]}}